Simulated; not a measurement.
{"molecule": "Si(OtBu)2", "what": "The cross section and rate for the ionisation of bis(tert-butoxo)silicon by electrons, with its polarisability, in the gas", "formula": "C8H18O2Si", "ligands": {"OtBu": "tert-butoxo"}, "about": "Each species is calculated as one molecule in vacuum, in its lowest form found. Molecules are chosen to fill series, and some have never been made.", "series": ["The ions of M(OtBu)2, in the gas", "The ions of SiX2, in the gas", "The ions of Si(OH)₂₋ₙ(OtBu)ₙ, in the gas", "The ions of Si(OtBu)ₙ, in the gas"], "method": {"structure": "The lowest form found of the neutral, a singlet, from starts that the learned potential OrbMol-v2 proposed. It was relaxed in ωB97X-D3(BJ), in PySCF.", "cross_section": "The binary-encounter-Bethe (BEB) model of Kim and Rudd (Phys. Rev. A 50, 3954), a formula with no fitted constant, on the binding and kinetic energies of Hartree–Fock orbitals from PySCF 2.15.1. Those are in def2-TZVP. The level with the largest share (94%) of the orbital that ωB97X-D3(BJ)'s ion lacks is moved to ωB97M-V's vertical ionisation energy, as is any that lies above that, and the others keep Hartree–Fock's energies, which are often too deep. The rates depend strongly on those levels, so they're rougher than the peak. It's the total over all the ions that a collision gives, but leaves out excitation followed by autoionisation. Orbitals of like energies are listed together. Atoms beyond Ne have that basis uncontracted, and SBKJC core potentials, after Huo and Kim (Chem. Phys. Lett. 319, 576). Ionisation from those cores is left out.", "on_G₀W₀'s_levels": "The same sum, on ωB97X-D3(BJ)'s orbitals in that basis, with their binding energies from PySCF's G₀W₀ (density-fitted, by analytic continuation), and with no level moved. Each estimates a band of the photoelectron spectrum, without spin–orbit coupling, though beyond about 20 eV a real band often breaks up into satellites. Levels that DFT puts deeper than 40 eV only keep DFT's energies, and are marked so. A level's make-up is Löwdin's, in the free atoms' orbitals.", "dipole_and_polarisability": "ωB97M-V without its VV10 term, in PySCF, with all electrons in x2c-TZVPPall and diffuse functions. The polarisability is the electronic part alone, from the dipole in small static fields."}, "checks_against_measurements": ["On 13 measured peak cross sections of main-group molecules (etchants, CO2 and halides of Si, Ga, Ge and Sn), BEB on Hartree–Fock's levels is off by a mean of 1.54 Å² (20.6%), and it misses the limits that were set beforehand (20% in values, 50% in their differences, and 85% of those with the right sign). Its mean signed error is -9.8%, and its largest is 3.71 Å². Its differences between related molecules are 38% off, and 10 of the 11 that are clearly not zero have the right sign. On those 13, BEB on G₀W₀'s levels is off by 22.7%, and misses the limits too. On 7 more (alcohols, oxides of nitrogen and C2H2), which are too few to judge, the two are off by 12.5% and 20.6%, or 16.1% and 19.5% with a rough value for SiMe4.", "The rates, and the cross sections away from the peak, aren't checked.", "On 240 measured photoelectron bands up to 20 eV, of 50 small closed-shell molecules with no metal (matched in order), G₀W₀ is off by a mean of 0.24 eV (1.6%) and at most 1.0 eV, which passes the limit of 3% that was set beforehand. On 58 measured first bands of closed shells, many with heavy atoms, G₀W₀ is off by a mean of 0.15 eV (1.3%) and at most 0.5 eV, which passes the limit of 3% that was set beforehand. Radicals' aren't checked.", "On 16 measured polarisabilities (of hydrides, halides, three metallocenes and OsO4), ωB97M-V is off by a mean of 0.31 Å³ (3.6%), which passes the limit of 6% that was set beforehand, as do its trends. It had no case like this one, so this counts as unchecked."], "vertical_ionisation_energy_eV": {"ωB97M-V": 8.53, "PBE0-D3(BJ)": 8.28, "r²SCAN-D4": 8.1, "B2GP-PLYP-D3(BJ)": 8.38}, "Hartree–Fock_orbitals_[binding_eV,kinetic_eV,electrons]": [[8.9, 24.4, 2, "moved to the ionisation energy"], [11.9, 48.8, 4], [12.3, 42.8, 2], [12.7, 39.5, 2], [13.7, 37.8, 4], [13.9, 32.3, 4], [14.0, 39.2, 2], [14.1, 28.5, 2], [14.5, 35.4, 2], [14.9, 30.2, 4], [15.3, 30.5, 4], [15.7, 30.9, 2], [16.7, 31.8, 4], [17.0, 32.0, 2], [17.5, 34.6, 4], [18.4, 36.8, 2], [20.9, 43.5, 2], [21.7, 40.7, 2], [25.5, 34.9, 8], [29.0, 40.3, 4], [36.6, 67.6, 4], [305.7, 435.9, 16], [559.0, 794.4, 4]], "BEB_cross_section_Å²": {"10 eV": 0.34, "12 eV": 0.803, "15 eV": 2.52, "20 eV": 8.0, "30 eV": 16.6, "50 eV": 24.2, "70 eV": 26.1, "100 eV": 25.7, "200 eV": 20.6, "500 eV": 12.2, "1000 eV": 7.42}, "its_peak": {"eV": 78, "Å²": 26.2}, "BEB_rate_coefficient_for_Maxwellian_electrons_m³_per_s": {"kT = 2 eV": {"value": 5.4e-16, "with_the_methods'_highest_and_lowest_ionisation_energies": [5.4e-16, 6.7e-16]}, "kT = 3 eV": {"value": 4.3e-15, "with_the_methods'_highest_and_lowest_ionisation_energies": [4.3e-15, 4.8e-15]}, "kT = 5 eV": {"value": 2.9e-14, "with_the_methods'_highest_and_lowest_ionisation_energies": [2.9e-14, 3.1e-14]}, "kT = 10 eV": {"value": 1.6e-13, "with_the_methods'_highest_and_lowest_ionisation_energies": [1.6e-13, 1.7e-13]}}, "on_G₀W₀'s_levels": {"G₀W₀_levels_[binding_eV,kinetic_eV,electrons,make-up]": [[8.7, 30.2, 2, "40% Si 3s, 27% Si 3p"], [10.4, 55.8, 2, "62% O 2p, 29% C 2p"], [10.8, 53.2, 2, "45% O 2p, 40% C 2p"], [11.2, 44.9, 2, "44% C 2p, 34% O 2p"], [11.6, 41.5, 2, "48% C 2p, 24% O 2p"], [12.7, 37.4, 8, "48% C 2p, 29% H 1s"], [13.2, 29.7, 4, "56% C 2p, 40% H 1s"], [13.5, 37.3, 2, "47% C 2p, 29% H 1s"], [14.0, 30.0, 4, "55% C 2p, 32% H 1s"], [14.3, 30.1, 4, "53% C 2p, 30% H 1s"], [14.6, 31.2, 2, "50% C 2p, 28% H 1s"], [15.5, 30.7, 6, "61% C 2p, 22% H 1s"], [15.8, 32.0, 2, "54% C 2p, 20% H 1s"], [16.2, 34.5, 2, "54% C 2p"], [16.7, 35.6, 2, "49% C 2p"], [18.7, 45.4, 2, "29% O 2p, 22% C 2p"], [19.5, 41.3, 2, "39% O 2p"], [22.5, 35.7, 8, "47% C 2s, 32% H 1s"], [25.1, 42.0, 4, "53% C 2s"], [30.7, 67.0, 4, "62% O 2s"], [279.8, 435.5, 16, "99% C 1s", "DFT's"], [522.7, 793.8, 4, "100% O 1s", "DFT's"]], "BEB_cross_section_Å²": {"10 eV": 0.246, "12 eV": 0.955, "15 eV": 3.61, "20 eV": 10.2, "30 eV": 20.0, "50 eV": 28.0, "70 eV": 29.8, "100 eV": 29.0, "200 eV": 23.1, "500 eV": 13.5, "1000 eV": 8.21}, "its_peak": {"eV": 75, "Å²": 29.8}, "BEB_rate_coefficient_for_Maxwellian_electrons_m³_per_s": {"kT = 2 eV": 6.4e-16, "kT = 3 eV": 5.3e-15, "kT = 5 eV": 3.6e-14, "kT = 10 eV": 2e-13}, "agreement": "Its first level, at 8.72 eV, is 2% above ωB97M-V's vertical ionisation energy. Its peak is 14% above that on Hartree–Fock's levels, and its rate at kT = 3 eV is 25% above theirs."}, "in_ωB97M-V": {"dipole_moment_D": 2.01, "mean_polarisability_Å³": 20.4}, "atoms_in_ωB97X-D3(BJ)_Å": "Si 0.000 0.000 0.000; C -1.246 2.855 0.991; C -2.115 1.773 0.346; C -2.810 0.922 1.411; C -3.142 2.398 -0.598; O -1.290 0.925 -0.477; H -0.708 3.422 0.215; H -0.506 2.408 1.672; H -1.866 3.558 1.569; H -3.385 0.113 0.935; H -3.501 1.536 2.010; H -2.072 0.470 2.093; H -3.822 3.068 -0.049; H -2.633 2.980 -1.382; H -3.740 1.612 -1.084; C 1.035 -1.642 -3.498; C 0.066 -0.700 -2.783; C -1.369 -1.219 -2.890; C 0.185 0.720 -3.340; O 0.469 -0.701 -1.398; H 0.798 -1.701 -4.572; H 0.971 -2.652 -3.067; H 2.069 -1.282 -3.385; H -1.442 -2.222 -2.442; H -1.672 -1.290 -3.947; H -2.063 -0.546 -2.368; H -0.054 0.729 -4.416; H 1.213 1.092 -3.211; H -0.506 1.398 -2.820", "run_times": ["ωB97X-D3(BJ) relaxations of a neutral species, with its vibrations, and its single points in four functionals and with spin–orbit coupling, and its ions at that structure, its Hartree–Fock orbitals and its dipole in small fields, in PySCF (29 atoms): 1,734 s on 16 vCPUs (AMD EPYC).", "ωB97X-D3(BJ) single points of a neutral and its cation, with the neutral's Hartree–Fock orbitals and G0W0 levels, in PySCF (29 atoms): 288 s on 16 vCPUs (Intel Xeon)."]}